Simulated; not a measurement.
{"formula": "BiGeF7", "space_group": "P2_1", "property": "effective masses", "method": {"name": "r²SCAN without spin–orbit coupling or phonons, as the bare bands' conductivity masses, averaged over each edge's carriers at 300 K", "program": "The DFT code and BoltzTraP2 26.3.1", "known_error": "Without spin–orbit coupling, masses in compounds of Tl, Pb, Bi, Po or At can be far off, and in our tests on two lead chalcogenides were about four times the measured ones or more."}, "notes": ["A carrier's mass is the harmonic mean over directions.", "The distance to the next band is the least at one k-point, among the states within 0.1 eV of the edge.", "Spin–orbit coupling on its heavy atoms can change the masses markedly.", "Coordinates of k are in the reciprocal axes of the conventional cell.", "The remaining notes are on the crystal's structure and ground state.", "Without spin–orbit coupling, the gap in r²SCAN of a compound of Pb, Bi or Po can be far wider than the real one, as it is in PbTe and Bi₂Te₃.", "With spin–orbit coupling a gap in r²SCAN is usually too narrow, so it needn't be nearer the real one than the gap without."], "values": {"electron_mass_mₑ": 0.9, "electron_masses_by_direction_mₑ": {"along b": 0.7, "at 22° from the normal to the bc plane": 0.72, "at 10° from [10−1]": 2.0}, "electron_density_of_states_mass_mₑ": 1.3, "effective_density_of_conduction_states_at_300_K_per_cm3": 3.8e+19, "conduction_bottom_at": "near k = (0.46, 0, −0.41)", "distance_to_the_next_conduction_band_eV": 0.58, "hole_mass_mₑ": 1.3, "hole_masses_by_direction_mₑ": {"at 10° from the normal to the ab plane": 0.7, "along b": 1.9, "at 10° from a": 3.7}, "hole_density_of_states_mass_mₑ": 1.6, "effective_density_of_valence_states_at_300_K_per_cm3": 5.2e+19, "valence_top_at": "Γ", "distance_to_the_next_valence_band_eV": 0.82}, "structure": {"cell": {"a": 5.972, "b": 5.356, "c": 8.046, "beta": 100.42}, "sites": [["Bi", "2a", 0.1673, 0, 0.1833], ["Ge", "2a", 0.3004, 0.0203, 0.7191], ["F", "2a", 0.0474, 0.8403, 0.7177], ["F", "2a", 0.0884, 0.6513, 0.0335], ["F", "2a", 0.1323, 0.3064, 0.7168], ["F", "2a", 0.2492, 0.0163, 0.4943], ["F", "2a", 0.357, 0.039, 0.9489], ["F", "2a", 0.4523, 0.7126, 0.2842], ["F", "2a", 0.4762, 0.7482, 0.732]], "relaxed_in": "r²SCAN", "starting_structure": "a guess, made by putting other elements into another crystal's structure, and relaxing or resizing it with learned potentials"}, "ground_state": {"method": "r²SCAN", "program": "dft", "energy_above_hull_meV_per_atom": 0, "magnetic_order": "none"}, "run_times": {"this_property": ["r²SCAN single point with band energies, 5 runs (18 atoms, 36 k-points): from 11 s (bands at 66 k-points) to 32 s (bands at 287 k-points) on 16 vCPUs (AMD EPYC), summing to 2.1 min.", "r²SCAN single point with band energies (18 atoms, 36 k-points, bands at 5 k-points): 14 s on 4 vCPUs (AMD EPYC).", "BoltzTraP2, band interpolation and Boltzmann transport (18 atoms, 4 bands, 578 irreducible k-points): 20 s on 4 vCPUs (Intel Xeon).", "Together these used 35 vCPU-minutes."]}}